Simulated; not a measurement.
{"formula": "Ba2CaGa2O6", "space_group": "I4/mmm", "property": "Bader charges", "method": {"name": "r²SCAN, with Bader's analysis of the density", "program": "our DFT code", "known_error": "In our tests on over 100 crystals, our DFT code's and VASP's mean charges of an element differed by 0.01 e in the median, and by about 0.3 e at most, in perchlorates, where our DFT code's match a calculation with all the electrons."}, "notes": ["A Bader charge is not an oxidation state: in a salt it's usually smaller, and in an alloy it also counts how the atoms share the space.", "Our own script averages the atoms' charges, and gives any maximum of the density on a bond between two like atoms of a non-metal or metalloid to those atoms.", "The remaining notes are on the crystal's structure and ground state.", "The gap in r²SCAN is typically 20 to 30% too narrow, by our tests."], "values": {"mean_charges_e": {"Ba": 1.53, "Ca": 1.6, "Ga": 1.88, "O": -1.41}, "mean_basin_volumes_Å3": {"Ba": 22.3, "Ca": 11.3, "Ga": 8.3, "O": 13.7}}, "structure": {"cell": {"a": 3.892, "c": 20.43}, "sites": [["Ba", "4e", 0, 0, 0.1782], ["Ca", "2a", 0, 0, 0], ["Ga", "4e", 0, 0, 0.4062], ["O", "4e", 0, 0, 0.3133], ["O", "8g", 0, 0.5, 0.0748]], "relaxed_in": "r²SCAN", "starting_structure": "a calculated one from the Open Quantum Materials Database"}, "ground_state": {"method": "r²SCAN", "program": "our DFT code", "energy_above_hull_meV_per_atom": 65, "magnetic_order": "none"}, "run_times": {"this_property": ["Our DFT code, r²SCAN single point with Bader charges (11 atoms, 256 k-points): 13 s on 4 vCPUs (AMD EPYC)."]}}